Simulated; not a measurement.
{"property": "core-level binding energies and their shifts (XPS)", "surface": "amorphous Al₂O₃ with 7.2 OH per nm²", "species": "InMe3 (trimethylindium), after a reaction on the surface. It is split into C2H6In (bonded to the surface's O) and CH3 (bonded to the surface's Al). Within the adsorbate 1 In–C bond opened. Within the slab 1 Al–O bond opened.", "structure_from": "r²SCAN+rVV10 in our DFT code relaxed it, after a search with a learned potential. That search was for the whole adsorbate and met this product on the way, so other products may lie lower, and the barrier to it wasn't calculated. In that functional it lies at -1.37 eV from the clean slab and the free adsorbate.", "series": ["Core levels of the products of the adsorption of the compounds MMe3 on amorphous Al₂O₃ with 7.2 OH per nm², changing the central atom M", "Core levels of the products of the adsorption of InMe3 on hydroxylated amorphous oxides, changing the oxide", "Core levels of the products of the adsorption of InMe3 on hydroxylated Al₂O₃, changing its form and face", "Core levels of the products of the adsorption of InMe3 on amorphous Al₂O₃, changing how the surface is ended"], "slab": "The slab was cut from a glass that the learned potential PET-MAD-S 1.6 quenched from the melt, and that r²SCAN+rVV10 relaxed to zero stress. Its lower part is held, and carries three split water molecules. That potential placed the water, and annealed the slab, and r²SCAN+rVV10 then chose among several forms. Here its cell has 36 Al, 61 O, 23 H, In and 3 C in all, on 1.11 nm², which makes 0.90 of the added species per nm². This is one patch of 1.1 nm² of one glass, whose sites differ from each other and from other patches'. The clean face is metastable, as a rearranged form of a slab of 111 atoms lies about 1.0 eV lower in r²SCAN+rVV10.", "definition": "A binding energy is the energy that takes one electron out of that atom's core shell, with the other electrons relaxed and the nuclei held, as in the main line of an X-ray photoelectron spectrum (XPS). It counts from the clean face's vacuum level, with the substrate's own lines held where they are on the clean face, as spectra are aligned in practice. A measured spectrum counts from the sample's Fermi level, and so lies several eV lower, so it's the distances between the lines here, the substrate's included, that compare with one. A shift is this line less the other, so that a positive one is a higher binding energy. Its initial-state part is the change in the depth of the shell's Kohn–Sham level without a hole, and its final-state part is the rest, which is negative where the hole is better screened. Satellites, multiplets and vibrations are left out.", "method": "Plane-wave PAW DFT in VASP 6.6.1, in r²SCAN, HSE06 and PBEsol, all on that one structure, with a cutoff of 450 eV, real-space projectors, Gaussian smearing of 0.05 eV, the Γ point, and the Coulomb kernel cut off across the vacuum. The PAW files are Al_GW, O, H, In_d and C. Each energy is the difference of two self-consistent total energies, with and without the hole (ΔSCF). The hole is spherical and has no spin, and the rest of the core is frozen. The runs have no spin. The electron leaves the slab. Our own classical correction turns the thin slab, with a hole in every cell, into a thick solid with one hole. It treats the hole as a charge in a layered dielectric (after Komsa and Pasquarello, Phys. Rev. Lett. 110, 095505, 2013), whose permittivity is the slab's own answer to a field in r²SCAN. With a hole the bands' fillings are held, with few or no empty bands, so VASP's warnings of too few bands and of their order are expected. The energy is minimised until a step gains under 3 meV, or for at most 16 steps (twice, if those still gain over 30), in PBEsol from the ground state's orbitals, and then in each other functional from the last one's. That aims at the state which grows out of the ground state, though where the hole pulls an empty level down, electrons can drift into it. Charges are Bader's, from critic2, and count the hole's own. They're only a rough guide to a shift, since a hole makes its atom's basin swell, and the border between two atoms of one element moves easily. So a species' gain of Bader electrons overstates what the hole draws from the slab, most of all where its atom is bonded to the surface. A bond here is a distance within about 0.4 Å of the sum of two covalent radii.", "scale": "The calculation gives only differences, so each functional is made to match one measured line of each element, which no shift depends on: In 3d5/2 at 443.9 eV from the Fermi level in indium (as given by the X-Ray Data Booklet), with HSE06 made to match r²SCAN on InMe3 gas instead; C 1s at 290.84 eV in CH4 gas (as given by Wang and Chong, 2025); Al 2p3/2 at 72.7 eV from the Fermi level in aluminium (as given by Preobrajenski et al., 2021), with HSE06 made to match r²SCAN on AlCl3 gas instead; O 1s at 539.9 eV in H2O gas (as given by Ozaki et al., 2016). ", "known_errors": "Our lab check was on OH, water and small molecules on oxides, half of them on TiO₂. r²SCAN missed 14 measured shifts between two lines of one element in one sample by 0.30 eV on average, or 11% of their mean size (HSE06 by 0.31 eV and PBEsol by 0.29 eV), and by 1.1 at most, and had the right sign in 14 of the 14 of 0.2 eV or more. It missed 4 distances between lines of unlike elements by 0.34 eV on average, or 0.16% (HSE06 by 0.26 eV and PBEsol by 0.53 eV), and by 0.5 at most. That met our own marks. It had no case like this one, with such a species on this sort of substrate, so these values' errors may be larger. The scale of In and Al is set in a metallic crystal, and carries over to other materials less well. On such scales r²SCAN's binding energies of gases were off from measurements by -0.1 to +0.1 eV for Sn, -1.2 to -0.3 eV for Ti, -1.1 to -0.3 eV for Cr, +0.3 to +0.4 eV for Fe and +0.2 to +0.9 eV for Co (at most 0.3%), and no other element was tested. A distance between such a line and another element's has that error too, and shifts between like compounds should be surer. On the molecules by which we chose the PAW files, r²SCAN's shifts differed on average from those of all-electron PySCF, whose whole core relaxes, by 0.04 eV for In (2%; 3 molecules; 0.08 eV in the final-state part alone), 0.05 eV for C (1%; 10 molecules; 0.03 eV in the final-state part alone), 0.15 eV for Al (6%; 6 molecules; 0.09 eV in the final-state part alone) and 0.03 eV for O (2%; 8 molecules; 0.05 eV in the final-state part alone). In tests on a few insulators and semiconductors, a line moved by 0.03 eV on average and 0.16 at most with the holes twice as far apart, at the same coverage (21 holes, in PBEsol); by 0.03 eV on average and 0.10 at most with a thicker slab (9 holes, in PBEsol); by 0.01 eV on average and 0.08 at most with a finer k-mesh (15 holes, in PBEsol); by 0.03 eV on average and 0.13 at most with a cutoff of 600 eV and exact projectors (9 holes, in r²SCAN). Between our thin slabs of one compound, the distance of the substrate's own lines from each other varies by up to about 0.4 eV (0.7 in SrTiO₃). No shift of a surface species from a free molecule was checked against measurements, and such a one also has the error of the face's vacuum level. The lines are for this coverage, and include the field of the species in the other cells. In three PBEsol tests outside metals, a quarter of the coverage moved a line by 0.14 to 0.37 eV, or 14 to 27% of the species' change to the vacuum level. A line also depends on its structure: bonds 0.02 Å shorter moved one molecule's Hf 4f by 0.22 eV.", "substrate": {"about": "Its own lines are of a hole on one atom near the clean slab's middle, which is only 5 Å under its outermost atoms, moved by their initial-state shifts to the mean of that element's atoms there.", "binding_energy_eV": {"Al 2p3/2": {"r²SCAN": 79.2, "HSE06": 79.16, "PBEsol": 78.93}, "O 1s": {"r²SCAN": 536.03, "HSE06": 535.99, "PBEsol": 536.04}}, "standard_deviation_of_those_atoms'_levels_in_r²SCAN_eV": {"Al": 0.38, "O": 0.44}, "electronic_permittivity_in_the_slab's_middle_in_r²SCAN": 2.8, "change_of_the_vacuum_level_from_the_clean_face's_in_r²SCAN_eV": -0.06}, "lines": [{"line": "In 3d5/2", "atom": "In1", "which_is": "In in C2H6In, bonded to 2 C, and to 2 O of the surface", "atoms_like_it_with_itself": 1, "bond_lengths_ang": {"C": [2.15, 2.16], "surface O": [2.3, 2.43]}, "height_over_the_clean_face's_outermost_heavy_atom_ang": 0.2, "binding_energy_eV": {"r²SCAN": 449.77, "HSE06": 449.8, "PBEsol": 449.64}, "shifts": [{"from": "free InMe3's In bonded to 3 C", "eV": {"r²SCAN": -0.73, "HSE06": -0.7, "PBEsol": -0.87}, "initial-state_part_in_r²SCAN_eV": 0.19, "final-state_part_in_r²SCAN_eV": -0.92}], "in_r²SCAN": {"bader_charge_without_and_with_the_hole_e": [1.45, 1.83], "species'_gain_of_bader_electrons_with_the_hole": 0.23, "correction_for_the_hole's_images_already_included_eV": 3.0}}, {"line": "C 1s", "atom": "C2", "which_is": "C in CH3, bonded to 3 H, and to Al of the surface", "atoms_like_it_with_itself": 1, "bond_lengths_ang": {"H": [1.09, 1.09, 1.1], "surface Al": [1.97]}, "height_over_the_clean_face's_outermost_heavy_atom_ang": 0.2, "binding_energy_eV": {"r²SCAN": 287.85, "HSE06": 287.91, "PBEsol": 287.93}, "shifts": [{"from": "free InMe3's C bonded to 3 H and In", "eV": {"r²SCAN": -1.5, "HSE06": -1.48, "PBEsol": -1.54}, "initial-state_part_in_r²SCAN_eV": -1.01, "final-state_part_in_r²SCAN_eV": -0.49}], "in_r²SCAN": {"bader_charge_without_and_with_the_hole_e": [-0.69, -1.34], "species'_gain_of_bader_electrons_with_the_hole": 0.17, "correction_for_the_hole's_images_already_included_eV": 3.0}}, {"line": "C 1s", "atom": "C3", "which_is": "C in C2H6In, bonded to 3 H and In", "atoms_like_it_with_itself": 2, "bond_lengths_ang": {"H": [1.09, 1.09, 1.09], "In": [2.16]}, "height_over_the_clean_face's_outermost_heavy_atom_ang": 2.0, "binding_energy_eV": {"r²SCAN": 288.51, "HSE06": 288.57, "PBEsol": 288.6}, "shifts": [{"from": "free InMe3's C bonded to 3 H and In", "eV": {"r²SCAN": -0.84, "HSE06": -0.82, "PBEsol": -0.87}, "initial-state_part_in_r²SCAN_eV": 0.03, "final-state_part_in_r²SCAN_eV": -0.87}], "in_r²SCAN": {"bader_charge_without_and_with_the_hole_e": [-0.36, -1.18], "species'_gain_of_bader_electrons_with_the_hole": 0.16, "range_of_the_like_atoms'_initial-state_shifts_from_this_one_eV": [0.0, 0.09], "correction_for_the_hole's_images_already_included_eV": 3.2}}, {"line": "Al 2p3/2", "atom": "Al4", "which_is": "surface Al bonded to 4 O, and to C of the species", "atoms_like_it_with_itself": 1, "bond_lengths_ang": {"O": [1.88, 1.94, 1.95, 1.98], "species C": [1.97]}, "height_over_the_clean_face's_outermost_heavy_atom_ang": -1.5, "binding_energy_eV": {"r²SCAN": 79.05, "HSE06": 79.02, "PBEsol": 78.81}, "shifts": [{"from": "the substrate's own line", "eV": {"r²SCAN": -0.15, "HSE06": -0.13, "PBEsol": -0.13}, "initial-state_part_in_r²SCAN_eV": -0.15, "final-state_part_in_r²SCAN_eV": 0.0}], "in_r²SCAN": {"bader_charge_without_and_with_the_hole_e": [2.46, 2.75], "correction_for_the_hole's_images_already_included_eV": 2.83}}, {"line": "O 1s", "atom": "O5", "which_is": "surface O bonded to 3 Al, and to In of the species", "atoms_like_it_with_itself": 1, "bond_lengths_ang": {"Al": [1.83, 1.94, 1.97], "species In": [2.43]}, "height_over_the_clean_face's_outermost_heavy_atom_ang": -1.7, "binding_energy_eV": {"r²SCAN": 536.04, "HSE06": 536.02, "PBEsol": 536.08}, "shifts": [{"from": "the substrate's own line", "eV": {"r²SCAN": 0.01, "HSE06": 0.03, "PBEsol": 0.03}, "initial-state_part_in_r²SCAN_eV": 0.3, "final-state_part_in_r²SCAN_eV": -0.29}], "in_r²SCAN": {"bader_charge_without_and_with_the_hole_e": [-1.62, -0.95], "correction_for_the_hole's_images_already_included_eV": 2.82}}, {"line": "O 1s", "atom": "O6", "which_is": "surface O bonded to H and Al, and to In of the species", "atoms_like_it_with_itself": 1, "bond_lengths_ang": {"H": [0.96], "Al": [1.76], "species In": [2.3]}, "height_over_the_clean_face's_outermost_heavy_atom_ang": -0.1, "binding_energy_eV": {"r²SCAN": 537.44, "HSE06": 537.42, "PBEsol": 537.38}, "shifts": [{"from": "the substrate's own line", "eV": {"r²SCAN": 1.41, "HSE06": 1.43, "PBEsol": 1.34}, "initial-state_part_in_r²SCAN_eV": 0.69, "final-state_part_in_r²SCAN_eV": 0.72}], "in_r²SCAN": {"bader_charge_without_and_with_the_hole_e": [-1.43, -0.84], "correction_for_the_hole's_images_already_included_eV": 2.94}}, {"line": "O 1s", "atom": "O7", "which_is": "surface O bonded to 3 Al", "atoms_like_it_with_itself": 1, "bond_lengths_ang": {"Al": [1.8, 1.85, 1.89]}, "height_over_the_clean_face's_outermost_heavy_atom_ang": -3.8, "binding_energy_eV": {"r²SCAN": 535.77, "HSE06": 535.74, "PBEsol": 535.81}, "shifts": [{"from": "the substrate's own line", "eV": {"r²SCAN": -0.26, "HSE06": -0.25, "PBEsol": -0.23}, "initial-state_part_in_r²SCAN_eV": -0.18, "final-state_part_in_r²SCAN_eV": -0.08}], "in_r²SCAN": {"bader_charge_without_and_with_the_hole_e": [-1.66, -0.95], "correction_for_the_hole's_images_already_included_eV": 2.67}}], "agreement_of_the_functionals": {"shifts_whose_sign_they_agree_on": 6, "shifts_whose_sign_they_disagree_on": 0, "other_shifts_within_0.1_eV_of_zero_in_one_or_more": 1, "their_mean_span": "0.06 eV, or 9% of the shifts' mean size"}, "clean_face's_top_atoms'_binding_energies_in_r²SCAN_eV": ["O bonded to H and 2 Al, 1.3 Å deep: 537.32", "O bonded to H and 2 Al, 2.4 Å deep: 537.54", "Al bonded to 5 O, 1.4 Å deep: 79.40", "Al bonded to 5 O, 3.2 Å deep: 79.84", "O bonded to H and Al, 0.0 Å deep: 536.31", "O bonded to H and Al, 0.5 Å deep: 537.19", "O bonded to H and 3 Al, 2.9 Å deep: 537.35", "Al bonded to 6 O, 2.8 Å deep: 79.67", "O bonded to 3 Al, 2.8 Å deep: 535.97", "O bonded to 3 Al, 2.8 Å deep: 536.76", "Al bonded to 4 O, 3.0 Å deep: 79.31", "O bonded to 2 Al, 2.5 Å deep: 535.84"], "structure": {"about": "In Å, with z along the outward normal. The atoms with lines are numbered, and the rest of the species and the slab's nearest atoms follow.", "cell_ang": [[10.363, 0.0, 0.0], [-0.074, 10.699, 0.0], [0.0, 0.0, 25.0]], "atoms": ["In1 0.00 0.00 0.00", "C2 -3.55 0.83 0.05", "C3 -1.13 -0.19 1.83", "Al4 -2.65 0.69 -1.70", "O5 -1.36 -0.75 -1.87", "O6 0.12 -2.28 -0.28", "O7 -1.41 1.05 -3.98", "C 2.09 0.52 0.04", "H 2.69 -0.25 -0.45", "H 2.38 0.59 1.09", "H 2.27 1.48 -0.43", "H -4.59 1.13 -0.17", "H -3.15 1.59 0.73", "H -3.63 -0.10 0.62", "H -0.39 -0.51 2.57", "H -1.60 0.73 2.16", "H -1.89 -0.96 1.74", "H 0.91 -2.78 -0.08", "Al -0.88 -2.51 -1.71", "Al -1.12 1.01 -5.76", "Al -0.55 -0.56 -3.66", "O -4.02 -0.28 -2.56", "Al -0.11 2.05 -3.04", "O -1.07 1.80 -1.43", "O -3.57 2.20 -2.59", "H 3.66 2.99 -0.22", "H 1.19 3.35 -1.41", "O 3.32 3.68 -0.79", "O 2.91 -1.22 -2.71", "H -1.30 2.66 -1.01", "O 0.83 0.52 -2.92", "O 0.00 -0.41 -5.52", "O 0.52 -2.03 -3.12", "O 0.61 2.50 -4.80", "O 1.32 3.07 -2.33", "O -2.24 -1.80 -4.15", "O -6.54 1.61 -2.61", "Al -4.88 1.17 -3.14", "O -2.74 0.58 -6.33", "O -1.21 3.74 -3.44", "Al 2.56 0.41 -3.15"]}, "run_times": ["the ground state of a slab in VASP, in PBEsol and then r²SCAN and then HSE06, with its answer to a field (124 atoms): 740 s on 16 vCPUs (Intel Xeon).", "a core hole of a slab in VASP, in PBEsol and then r²SCAN and then HSE06, 7 runs (124 atoms): 350 to 544 s each on 16 vCPUs (AMD EPYC, Intel Xeon)."]}